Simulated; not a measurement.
{"formula": "C18H13NO4", "space_group": "P-1", "property": "refractive index and optical absorption", "method": {"name": "r²SCAN+rVV10 by independent particles, moved to HSE06's gap, without excitons, local fields, phonons or spin–orbit coupling", "program": "dft", "known_error": "In our tests on three crystals of molecules or rare-gas atoms the refractive index was 6 to 9% too high, partly because their relaxed cells are denser than the measured ones."}, "notes": ["Local fields, which are strong in a molecule or a molecular ion, would lower the index most along its bonds, and can halve the birefringence, though they hardly changed a carbonate's.", "The onsets rest on HSE06's gap, which is too narrow in such crystals, and leave out excitons, which lower a real edge and so take back much of that error, or reverse it. In our two tests, that gap lay 0.3 and 0.4 eV above the measured edge of absorption.", "The remaining notes are on the crystal's structure and ground state.", "In a crystal of molecules, the gap in r²SCAN+rVV10 was typically 35 to 45% narrower than by G₀W₀ in our tests."], "structure": {"cell": {"a": 7.185, "b": 9.555, "c": 10.394, "alpha": 73.98, "beta": 83.62, "gamma": 75.84}, "sites": [["C", "2i", 0.0145, 0.0536, 0.1681], ["C", "2i", 0.0526, 0.821, 0.9328], ["C", "2i", 0.0701, 0.6119, 0.0886], ["C", "2i", 0.1004, 0.0498, 0.7928], ["C", "2i", 0.2027, 0.789, 0.5433], ["C", "2i", 0.2241, 0.7958, 0.9964], ["C", "2i", 0.2317, 0.6576, 0.0982], ["C", "2i", 0.2289, 0.6284, 0.5466], ["C", "2i", 0.275, 0.0271, 0.8521], ["C", "2i", 0.2653, 0.3109, 0.5089], ["C", "2i", 0.2983, 0.4376, 0.4137], ["C", "2i", 0.2959, 0.1793, 0.4681], ["C", "2i", 0.3386, 0.9006, 0.9542], ["C", "2i", 0.3466, 0.6746, 0.3056], ["C", "2i", 0.3569, 0.4332, 0.2821], ["C", "2i", 0.3552, 0.1741, 0.3371], ["C", "2i", 0.3823, 0.5837, 0.1987], ["C", "2i", 0.3838, 0.3031, 0.242], ["H", "2i", 0.0166, 0.5153, 0.144], ["H", "2i", 0.0512, 0.1521, 0.7165], ["H", "2i", 0.1517, 0.0348, 0.2107], ["H", "2i", 0.116, 0.8627, 0.4609], ["H", "2i", 0.1362, 0.8039, 0.6394], ["H", "2i", 0.2225, 0.3132, 0.6112], ["H", "2i", 0.2756, 0.0785, 0.5422], ["H", "2i", 0.3424, 0.8187, 0.5282], ["H", "2i", 0.3606, 0.1106, 0.8186], ["H", "2i", 0.3391, 0.4628, 0.8032], ["H", "2i", 0.3826, 0.069, 0.3098], ["H", "2i", 0.4272, 0.3031, 0.1388], ["H", "2i", 0.4728, 0.8829, 1.001], ["O", "2i", 0.0409, 0.2917, 0.0113], ["O", "2i", 0.2042, 0.5337, 0.6497], ["O", "2i", 0.3708, 0.7987, 0.2892], ["O", "2i", 0.4368, 0.4134, 0.8689], ["N", "2i", 0.283, 0.5848, 0.4277]], "relaxed_in": "r²SCAN+rVV10", "starting_structure": "a measured one from the Crystallography Open Database"}, "values": {"refractive_index_at_long_wavelengths": 1.81, "electronic_permittivity": 3.29, "refractive_index_at_589_nm": 1.87, "refractive_index_at_589_nm_by_polarisation": {"at 36° from a": 1.7, "at 26° from c": 1.84, "at 38° from b": 2.05}, "birefringence_at_long_wavelengths": 0.309, "birefringence_at_589_nm": 0.346, "abbe_number": 20, "onset_of_direct_absorption_at_1_per_μm_eV": 3.69, "onset_above_band_gap_eV": 0.04, "onset_of_direct_absorption_at_10_per_μm_eV": 4.62, "direct_absorption_at_589_nm_per_μm": 0, "efficiency_of_an_ideal_solar_cell_0.5_μm_thick_by_direct_absorption_percent": 0.6}, "ground_state": {"method": "r²SCAN+rVV10", "program": "dft", "energy_above_hull_meV_per_atom": 229, "magnetic_order": "none"}, "notes_on_the_results": {"notes": ["Every transition is moved up by 0.80 eV, which makes the least direct gap 3.69 eV, as in HSE06. The band gap in HSE06 is 3.65 eV, and without phonons nothing is absorbed between the two.", "The transition across r²SCAN+rVV10's least direct gap, at Γ, is forbidden or nearly so: its Kane energy 2|p|²/m is under 0.01 eV. The first transition at that point whose mean Kane energy is 1 eV or more lies 1.18 eV higher.", "Some polarisation reaches 1 per μm at 3.69 eV, and at 4.36 eV all of them do, a spread of 0.67 eV. The first polarisation lies at 31° from c and the last at 31° from a, 45° apart. In between, the strongest absorption falls back to 0.27 per μm, at 4.23 eV.", "Up to 11 eV, the mean ε₂, smoothed by 0.1 eV, has 6 peaks, of which the lowest in energy and the most prominent are 0.52 at 3.9 eV, 5.2 at 5.7 eV, 3.6 at 6.3 eV and 1.6 at 7.7 eV.", "The remaining notes are on the crystal's structure and ground state.", "Its volume ends 8% smaller than in the measured structure from which it began. The calculation leaves out thermal and zero-point expansion."]}, "run_times": {"this_property": ["HSE06 single point with band energies (72 atoms, 18 k-points, bands at 6 k-points): 43 s on 32 vCPUs (Intel Xeon).", "r²SCAN+rVV10 single point with independent-particle optics (72 atoms, 36 k-points, 280 bands, k·p interpolation between the k-points): 93 s on 16 vCPUs (Intel Xeon).", "r²SCAN+rVV10 single point with independent-particle optics (72 atoms, 36 k-points, 1 k-point for the optics, 99 empty bands): 58 s on 16 vCPUs (Intel Xeon).", "Together these used 63 vCPU-minutes."]}}